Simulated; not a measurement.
{"formula": "AgAlSiS4", "space_group": "I-4", "property": "infrared spectrum", "method": {"name": "r²SCAN, from the harmonic vibrations at Γ and the Born charges", "program": "dft", "known_error": "In our tests of r²SCAN on 200 measured infrared and Raman lines of 41 crystals, half of the frequencies were within 1.6% and nine in ten within 7%, soft ones worst, but no intensity was compared with a measurement."}, "notes": ["By symmetry, the optical modes are 3A, seen in Raman spectra alone; and 5B + 5E, seen in both Raman and infrared spectra.", "Only a few kinds of bond are examined in naming a mode's motion, so it may also stretch others.", "The lines are at their harmonic, transverse frequencies. Stability away from Γ wasn't calculated. Intensities are areas, averaged over directions and for a mole of the formula as it's written. A relative one has the largest as 100, and is null where symmetry forbids the line. Brackets give the direction of the field that is absorbed. Only the main shares of the kinetic energy are given.", "The remaining notes are on the crystal's structure and ground state.", "r²SCAN puts Cu's and Ag's filled d levels too high, so such a compound's gap is typically 0.6 to 1.1 eV too narrow, and can close."], "caution": "Some of these results are doubtful; see the notes after them.", "values": {"infrared_active_lines": 10, "strongest_line_cm-1": 434, "its_intensity_km_per_mol": 981, "total_intensity_km_per_mol": 2973, "highest_polar_longitudinal_frequency_cm-1": 560, "lines": [{"frequency_cm-1": 65, "symmetry": "E (⊥ c)", "relative_intensity": 2, "raman_active": true, "kinetic_energy": "Ag 45%, S 44%"}, {"frequency_cm-1": 79, "symmetry": "B (∥ c)", "relative_intensity": 0, "raman_active": true, "kinetic_energy": "Ag 59%, S 23%"}, {"frequency_cm-1": 166, "symmetry": "E (⊥ c)", "relative_intensity": 3, "raman_active": true, "kinetic_energy": "S 69%"}, {"frequency_cm-1": 200, "symmetry": "A", "relative_intensity": null, "raman_active": true, "kinetic_energy": "S 100%"}, {"frequency_cm-1": 217, "symmetry": "B (∥ c)", "relative_intensity": 15, "raman_active": true, "kinetic_energy": "S 77%"}, {"frequency_cm-1": 248, "symmetry": "E (⊥ c)", "relative_intensity": 6, "raman_active": true, "kinetic_energy": "S 62%, Al 18%, Si 16%"}, {"frequency_cm-1": 266, "symmetry": "B (∥ c)", "relative_intensity": 3, "raman_active": true, "kinetic_energy": "S 68%, Al 19%"}, {"frequency_cm-1": 296, "symmetry": "A", "relative_intensity": null, "raman_active": true, "kinetic_energy": "S 100%"}, {"frequency_cm-1": 409, "symmetry": "A", "relative_intensity": null, "raman_active": true, "kinetic_energy": "S 100%"}, {"frequency_cm-1": 429, "symmetry": "B (∥ c)", "relative_intensity": 24, "raman_active": true, "kinetic_energy": "Al 52%, S 45%", "motion": "stretches Al–S"}, {"frequency_cm-1": 434, "symmetry": "E (⊥ c)", "relative_intensity": 100, "raman_active": true, "kinetic_energy": "Al 55%, S 45%", "motion": "stretches Al–S"}, {"frequency_cm-1": 467, "symmetry": "B (∥ c)", "relative_intensity": 62, "raman_active": true, "kinetic_energy": "Si 57%, S 43%", "motion": "stretches Si–S"}, {"frequency_cm-1": 524, "symmetry": "E (⊥ c)", "relative_intensity": 89, "raman_active": true, "kinetic_energy": "Si 63%, S 36%", "motion": "stretches Si–S"}]}, "structure": {"cell": {"a": 5.732, "c": 9.427}, "sites": [["Ag", "2a", 0, 0, 0], ["Al", "2b", 0, 0, 0.5], ["Si", "2c", 0, 0.5, 0.25], ["S", "8g", 0.2057, 0.2527, 0.364]], "relaxed_in": "r²SCAN", "starting_structure": "a calculated one from the Alexandria database"}, "ground_state": {"method": "r²SCAN", "program": "dft", "energy_above_hull_meV_per_atom": 7, "magnetic_order": "none"}, "notes_on_the_results": {"notes": ["The second strongest line, at 524 cm⁻¹, is 89% as strong as the strongest, so a small error could make them change places.", "The Born charges, as means over directions and each element's atoms, are 0.99 for Ag, 2.74 for Al, 2.94 for Si and −1.67 for S. A line's dipole needn't follow from the mean Born charges, since their principal values run from −2.63 to −0.94 for S."]}, "run_times": {"this_property": ["r²SCAN DFPT Γ-point phonons, permittivity and Born charges with their ground state (7 atoms, 4×4×4 k-mesh, further k-points of its own for the field's response): 19 s on 16 vCPUs (AMD EPYC)."]}}